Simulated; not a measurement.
{"formula": "AgBi2SnSe4", "space_group": "P2/m", "property": "relaxed structure and formation energy", "method": {"name": "r²SCAN+rVV10", "program": "dft"}, "notes": ["A learned potential took the relaxation's first steps, and DFT finished it. No distortion of lower symmetry was looked for, except any that an order of spins or orbitals brings, so the crystal may be unstable against one.", "The values with spin–orbit coupling rest on a further run, with no atom moved. All the others leave it out. In our tests on four compounds of Pb, formation energies lay 0.12 eV per atom below measured enthalpies on average without the coupling, and 0.03 below with it.", "The hull is built from a list of measured and predicted phases of these elements, in the same method. Most of those were relaxed by a learned potential and then loosely by DFT, which in a few left the potential's cell as it was.", "In our tests the cohesive energies of 22 transition metals missed by 0.4 eV per atom on average, and a compound carries its elements' errors in proportion.", "Without spin–orbit coupling, which lowers free atoms of Tl, Pb, Bi and Po, the cohesive energy is too high.", "The states at the Fermi level are averaged over about 0.1 eV.", "A label such as Bi1 counts that element's sites, in the structure's order.", "Our list of phases has no other structure of this formula, so none was compared."], "values": {"formation_energy_eV_per_atom": -0.293, "energy_above_hull_meV_per_atom": 101, "cohesive_energy_eV_per_atom": 3.11, "band_gap_eV": 0.0, "states_at_fermi_level_per_eV_per_atom": 0.31, "unenhanced_sommerfeld_coefficient_mJ_per_K2_per_mol_of_atoms": 0.72, "density_g_per_cm3": 7.71, "volume_Å3_per_atom": 25.85, "magnetic_order": "none", "formation_energy_with_spin_orbit_eV_per_atom": -0.271, "band_gap_with_spin_orbit_eV": 0.0, "states_at_fermi_level_with_spin_orbit_per_eV_per_atom": 0.31, "dimensions_of_bonding": 3, "is_polar": false, "nearest_neighbours_Å": {"Ag–Se": 2.92, "Bi–Se": 2.94, "Sn–Se": 2.95}, "neighbours": {"Ag": "6 Se (2 at 2.92 and 4 at 2.93 Å) [AgSe₆ octahedron, angles 81 to 99°]", "Bi1": "6 Se (2 at 2.94 and 4 at 2.98 Å) [BiSe₆ octahedron, angles 83 to 97°]", "Bi2": "6 Se (2 at 2.97 and 4 at 3.01 Å) [BiSe₆ octahedron, angles 85 to 95°]", "Sn": "6 Se (2 at 2.95 and 4 at 2.97 Å) [SnSe₆ octahedron, angles 83 to 97°]", "Se1": "1 Ag at 2.92 Å, 2 Sn at 2.97 Å and 3 Bi (1 at 2.97 and 2 at 2.98 Å)", "Se2": "2 Ag at 2.93 Å, 3 Bi (1 at 2.94 and 2 at 3.01 Å) and 1 Sn at 2.95 Å"}, "shortest_distances_of_other_pairs_Å": {"Ag–Bi": 3.95, "Bi–Sn": 3.95}, "lowest_mixture_of_other_formulas": [{"formula": "Bi2Se3", "space_group": "R-3m", "share_of_atoms": 0.625, "formation_energy_eV_per_atom": -0.439, "structure_is_from": "the Materials Project"}, {"formula": "SnSe", "space_group": "Pnma", "share_of_atoms": 0.25, "formation_energy_eV_per_atom": -0.478, "structure_is_from": "the Materials Project"}, {"formula": "Ag", "share_of_atoms": 0.125}], "energy_above_that_mixture_meV_per_atom": 101}, "structure": {"cell": {"a": 7.058, "b": 4.449, "c": 7.121, "beta": 112.37}, "sites": [["Ag", "1a", 0, 0, 0], ["Bi", "1e", 0.5, 0.5, 0], ["Bi", "1g", 0.5, 0, 0.5], ["Sn", "1f", 0, 0.5, 0.5], ["Se", "2m", 0.2466, 0, 0.7517], ["Se", "2n", 0.2424, 0.5, 0.2423]], "relaxed_in": "r²SCAN+rVV10", "before_relaxation": {"source": "a calculated one from the Alexandria database", "space_group": "P2/m", "cell": {"a": 7.187, "b": 4.444, "c": 7.23, "beta": 111.81}, "sites": [["Ag", "1a", 0, 0, 0], ["Bi", "1e", 0.5, 0.5, 0], ["Bi", "1g", 0.5, 0, 0.5], ["Sn", "1f", 0, 0.5, 0.5], ["Se", "2m", 0.2483, 0, 0.7531], ["Se", "2n", 0.2438, 0.5, 0.2433]]}}, "notes_on_the_results": {"notes": ["Through its 6 Se, Ag shares edges with 2 Ag, 6 Bi and 4 Sn, and corners with 6 Bi. Through its 6 Se, Bi1 shares edges with 4 Ag, 6 Bi and 2 Sn, and corners with 6 Sn. Through its 6 Se, Bi2 shares edges with 2 Ag, 6 Bi and 4 Sn, and corners with 6 Ag. Through its 6 Se, Sn shares edges with 4 Ag, 6 Bi and 2 Sn, and corners with 6 Bi.", "The formation energy is relative to fcc Ag, rhombohedral Bi, grey Sn and trigonal Se.", "No lower state came from starting with parallel spins."], "on_the_method": {"known_error": "On compounds with a large volume per atom in our tests, it missed measured formation enthalpies by 0.06 eV per atom and volumes by 1.7% on average. Its competing phases and elements may have used any of our builds. Put on one zero, their energies agreed within 0.13 meV per atom in nine of ten, but about one magnetic run in fifty ended in another state."}}, "run_times": {"relaxation_and_ground_state": ["The learned potential PET-MAD, first guess at the structure, which DFT may not use (8 atoms): 12 s on 4 vCPUs (AMD EPYC).", "r²SCAN+rVV10 single point, 2 runs (8 atoms): 11 s (150 k-points, light settings) and 16 s (48 k-points, spin-polarised) on 4 vCPUs.", "r²SCAN+rVV10 single point, 3 runs (8 atoms): from 6 s (150 k-points, spin-polarised, light settings) to 13 s (480 k-points) on 16 vCPUs, summing to 28 s.", "r²SCAN+rVV10 relaxation (8 atoms, 200 k-points, 7 steps): 17 s on 16 vCPUs (AMD EPYC).", "r²SCAN+rVV10 single point with band energies (8 atoms, 224 k-points, bands at 276 k-points): 13 s on 16 vCPUs (AMD EPYC).", "r²SCAN+rVV10 single point with density of states (8 atoms, 96 k-points, 768-point k-mesh for the density of states): 14 s on 16 vCPUs (AMD EPYC).", "r²SCAN+rVV10+SOC single point with density of states (8 atoms, 96 k-points, 768-point k-mesh for the density of states): 36 s on 16 vCPUs (AMD EPYC).", "Together these used 31 vCPU-minutes."]}}